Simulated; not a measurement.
{"formula": "AgZn2InTe4", "space_group": "I-42m", "property": "surface energy and band edges", "of": {"face": "(1 0 1)", "termination": "half a plane of Ag, with Te at 0.64 Å beneath it as cut"}, "method": {"name": "r²SCAN+rVV10 on a slab, with HSE06 for the band edges that are marked so", "program": "dft", "known_error": "In our tests on ten faces, ionisation energies were on average 0.4 eV off in HSE06 and 0.8 in r²SCAN, and up to 1.1 and 1.7 too low (MgO), and seven faces' affinities 0.3 and 0.4 eV off on average, and up to 0.9 and 1.2; the surface energy is untested."}, "notes": ["The cut leaves half of one plane on each side, and a face that ends in a whole plane can have very different values.", "The cut breaks 4.6 Ag–Te (2.75 Å) and 4.6 Zn–Te (2.65 Å) bonds per nm², for the two new faces together.", "The slab is bare and stoichiometric. A learned potential (PET-OMat) chose its cut and starting positions, from which r²SCAN+rVV10 relaxed it, with its middle held. A reconstruction may have been missed.", "The remaining notes are on the crystal's structure and ground state.", "r²SCAN+rVV10 puts Cu's and Ag's filled d levels too high, so such a compound's gap is typically 0.6 to 1.1 eV too narrow, and can close.", "With spin–orbit coupling a gap in r²SCAN+rVV10 is usually too narrow, so it needn't be nearer the real one than the gap without."], "caution": "Some of these results are doubtful; see the notes after them.", "structure": {"cell": {"a": 6.259, "c": 12.526}, "sites": [["Ag", "2a", 0, 0, 0], ["Zn", "4d", 0, 0.5, 0.25], ["In", "2b", 0, 0, 0.5], ["Te", "8i", 0.2472, 0.2472, 0.1335]], "relaxed_in": "r²SCAN+rVV10", "starting_structure": "a calculated one from the Materials Project", "slab": {"atoms": 64, "thickness_A": 22.4, "surface_cell": {"a": 6.26, "b": 14.0, "gamma": 90.0}}}, "values": {"surface_energy_J_per_m2": 0.48, "ionisation_energy_eV": 5.23, "electron_affinity_eV": 4.15, "ionisation_energy_hse06_eV": 5.47, "electron_affinity_hse06_eV": 3.94, "gap_at_face_eV": 1.08, "tensile_surface_stress_averaged_over_directions_N_per_m": 0.1, "outer_atoms_move_out_from_slab_middle_A": {"Ag": -0.93}}, "ground_state": {"method": "r²SCAN+rVV10", "program": "dft", "energy_above_hull_meV_per_atom": 10, "magnetic_order": "none"}, "notes_on_the_results": {"notes": ["Relaxing moves Ag atoms by up to 1.0 Å, so the values are of a face that has rearranged, and may no longer end as it was cut.", "The values leave out spin–orbit coupling, which takes the crystal's gap from 1.08 to 0.84 eV, and can move both band edges."]}, "run_times": {"this_property": ["The learned potential PET-OMat, first guess at the structure, which DFT may not use (8 atoms): 7 s on 4 vCPUs (AMD EPYC).", "The learned potential PET-OMat, screening and relaxations of candidate slabs, 3 runs (at most 128 atoms): from 41 s (1 face) to 5.5 min (13 faces) on 16 vCPUs, summing to 7.3 min.", "r²SCAN+rVV10 single point, 6 runs (cell with vacuum): from 21 s (48 atoms, 2 k-points) to 67 s (64 atoms, 8 k-points) on 16 vCPUs (AMD EPYC), summing to 3.8 min.", "r²SCAN+rVV10 single point, 7 runs: from 7 s (8 atoms, 54 k-points) to 59 s (24 atoms, 9 k-points, cell with vacuum) on 4 vCPUs, summing to 3.2 min.", "r²SCAN+rVV10 relaxation in a fixed cell (24 atoms, 9 k-points, cell with vacuum, 5 steps): 1.9 min on 4 vCPUs (Intel Xeon Platinum 8375C).", "r²SCAN+rVV10 relaxation in a fixed cell, 5 runs (cell with vacuum): from 12 s (16 atoms, 9 k-points, 4 steps) to 2.1 min (64 atoms, 6 k-points, 4 steps) on 16 vCPUs (AMD EPYC), summing to 5.4 min.", "r²SCAN+rVV10 single point with band energies, 3 runs (cell with vacuum): from 29 s (24 atoms, 16 k-points, bands at 16 k-points) to 2.6 min (64 atoms, 8 k-points, bands at 14 k-points) on 16 vCPUs (AMD EPYC), summing to 4.5 min.", "r²SCAN+rVV10 single point with band energies, 2 runs (8 atoms, bands at 1 k-point): 11 s (32 k-points) and 13 s (75 k-points) on 4 vCPUs (AMD EPYC).", "HSE06 single point with band energies (8 atoms, 75 k-points, bands at 3 k-points): 67 s on 16 vCPUs (AMD EPYC).", "HSE06 single point, 2 runs (4 k-points, cell with vacuum): 3.0 min (16 atoms) and 6.9 min (24 atoms) on 16 vCPUs.", "HSE06 single point (48 atoms, 2 k-points, cell with vacuum): 12 min on 32 vCPUs (AMD EPYC).", "Together these used 15 vCPU-hours.", "These runs were for 3 cuts of its faces together."]}}